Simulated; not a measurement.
{"formula": "CsMgRuCl6", "space_group": "P312", "property": "orbital make-up of the electronic states", "method": {"name": "r²SCAN+rVV10, with Löwdin's projections of the states", "program": "our DFT code", "known_error": "In our tests on 61 crystals, our DFT code and VASP agreed within 0.05 eV on a centre and 1 point on a share nine times in ten, but another choice of orbitals often changes a share by 10 to 60% of itself, and typically moves a centre by 0.1 eV, or by 0.3 for an early metal's d and 0.7 for a metal's p."}, "notes": ["Our DFT code projects the states on free atoms' orbitals, made orthogonal by Löwdin's method, and our own script averages over energy, so counts and shares are approximate.", "A shell's centre is the mean energy of the middle 80% of its filled states, over all its element's atoms, and its marks are the means around their 10% and 90% points. Its count includes its share of the bonds, so a formally empty shell has one too.", "Energies are from the valence-band top, and states are counted down to −12 eV, or −17 for Cs 5p and Cl 3p. A shell may have gaps between its marks, so its centre is a mean and needn't be a level. Weight in a distant band can pull a mark far out, and the centre too.", "The shares of the highest filled and the lowest empty state are means over any states that are degenerate with them. Those within 0.3 eV can differ, since a flatter band nearby can outweigh that state.", "The rest of the states lies in shells that aren't named, such as most elements' outer s, or in no orbital, as between the atoms. Most metals' empty p shells aren't projected on, so their neighbours' counts and shares take in part of that weight.", "The empty d shell of Cs isn't projected on, so the other atoms' shares take in part of that weight.", "These states are calculated without spin–orbit coupling, which would split Cs 5p.", "The remaining notes are on the crystal's structure and ground state.", "Without a U, the gap in r²SCAN+rVV10 of a compound with moments on an open d shell can be several times too narrow.", "r²SCAN+rVV10 can choose the wrong magnetic order, or give one to a crystal that really has none."], "caution": "The crystal's structure or ground state is in some doubt; see the notes after the results.", "values": {"filled_shells": {"Cs 5p": {"electrons_per_atom": 6.0, "centre_eV": -7.76, "lower_mark_eV": -7.8, "upper_mark_eV": -7.4}, "Ru 4d": {"electrons_per_atom": 6.5, "centre_eV": -2.26, "lower_mark_eV": -4.9, "upper_mark_eV": -0.1}, "Cl 3p": {"electrons_per_atom": 5.5, "centre_eV": -3.29, "lower_mark_eV": -5.0, "upper_mark_eV": -1.9}}, "shares_within_0.3_eV_of_the_valence_band_top_percent": {"Ru 4d": 72, "Cl 3p": 26, "the rest": 2}, "shares_within_0.3_eV_of_the_conduction_band_bottom_percent": {"Ru 4d": 79, "Cl 3p": 19, "the rest": 3}, "shares_of_the_highest_filled_state_percent": {"Ru 4d": 71, "Cl 3p": 28, "the rest": 2}, "shares_of_the_lowest_empty_state_percent": {"Ru 4d": 79, "Cl 3p": 18, "the rest": 3}}, "structure": {"cell": {"a": 6.266, "c": 7.839}, "sites": [["Cs", "1a", 0, 0, 0], ["Mg", "1d", "1/3", "2/3", 0.5], ["Ru", "1f", "2/3", "1/3", 0.5], ["Cl", "6l", 0.3713, 0.0142, 0.3239]], "relaxed_in": "r²SCAN+rVV10", "starting_structure": "a calculated one from the Alexandria database"}, "ground_state": {"method": "r²SCAN+rVV10", "program": "our DFT code", "energy_above_hull_meV_per_atom": 52, "magnetic_order": "antiferromagnetic", "kind_of_order_is_decided_in_this_method": false}, "notes_on_the_results": {"notes": ["The highest energy at which Cs 5p holds most of the states is −7.69 eV, and the next band begins 2.30 eV above that.", "The remaining notes are on the crystal's structure and ground state.", "The magnetic order is undecided, since the lowest states are too close to rank with confidence.", "In its magnetic order, a distortion strains the crystal by up to 0.3% and shifts atoms by up to 0.03 Å, which is averaged out in the structure that is given.", "The ground state leaves out spin–orbit coupling, which is strong on Ru, and can change or remove the moments, and with them the order and any gap."]}, "run_times": {"this_property": ["Our DFT code, r²SCAN+rVV10 single point with density of states (36 atoms, 48 k-points, 245-point k-mesh for the density of states, spin-polarised): 14 min on 16 vCPUs (Intel Xeon)."]}}